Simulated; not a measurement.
{"formula": "La2AgScSe5", "space_group": "Cmc2_1", "property": "effective masses", "method": {"name": "r²SCAN+rVV10 without spin–orbit coupling or phonons, as the bare bands' conductivity masses, averaged over each edge's carriers at 300 K", "program": "The DFT code and BoltzTraP2 26.3.1"}, "notes": ["A carrier's mass is the harmonic mean over directions.", "The distance to the next band is the least at one k-point, among the states within 0.1 eV of the edge.", "Coordinates of k are in the reciprocal axes of the conventional cell.", "The remaining notes are on the crystal's structure and ground state.", "r²SCAN+rVV10 puts Cu's and Ag's filled d levels too high, so such a compound's gap is typically 0.6 to 1.1 eV too narrow, and can close."], "caution": "Some of these results are doubtful; see the notes after them.", "values": {"electron_mass_mₑ": 0.9, "electron_masses_by_direction_mₑ": {"along a": 0.58, "along c": 0.79, "along b": 2.8}, "electron_density_of_states_mass_mₑ": 1.1, "effective_density_of_conduction_states_at_300_K_per_cm3": 2.8e+19, "conduction_bottom_at": "zone-boundary point k = (0, 1, 0)", "distance_to_the_next_conduction_band_eV": 0.38, "hole_mass_mₑ": 0.51, "hole_masses_by_direction_mₑ": {"along a": 0.25, "along c": 0.7, "along b": 1.9}, "hole_density_of_states_mass_mₑ": 0.63, "effective_density_of_valence_states_at_300_K_per_cm3": 1.3e+19, "valence_top_at": "Γ", "distance_to_the_next_valence_band_eV": 0.45}, "structure": {"cell": {"a": 4.132, "b": 17.366, "c": 12.358}, "sites": [["Ag", "4a", 0, 0.0572, 0], ["La", "4a", 0, 0.3728, 0.1464], ["La", "4a", 0, 0.3888, 0.7671], ["Sc", "4a", 0, 0.3049, 0.4427], ["Se", "4a", 0, 0.0038, 0.6854], ["Se", "4a", 0, 0.1461, 0.4524], ["Se", "4a", 0, 0.1967, 0.0985], ["Se", "4a", 0, 0.2134, 0.7948], ["Se", "4a", 0, 0.4491, 0.3822]], "relaxed_in": "r²SCAN+rVV10", "starting_structure": "a calculated one from the Alexandria database"}, "ground_state": {"method": "r²SCAN+rVV10", "program": "dft", "energy_above_hull_meV_per_atom": 44, "magnetic_order": "none"}, "notes_on_the_results": {"notes": ["The gap of these bands, 0.38 eV, is well under HSE06's with spin–orbit coupling, 0.74, so a light band's mass is probably too light."], "on_the_method": {"known_error": "These bands' gap is far from HSE06's, which our tests don't cover, and a light band's mass can then be off by a factor of two or more."}}, "run_times": {"this_property": ["r²SCAN+rVV10 single point with band energies, 6 runs (18 atoms, 81 k-points): from 13 s (bands at 28 k-points) to 2.2 min (bands at 320 k-points) on 16 vCPUs (AMD EPYC), summing to 7.3 min.", "BoltzTraP2, band interpolation and Boltzmann transport (18 atoms, 4 bands, 437 irreducible k-points): 8 s on 4 vCPUs (Intel Xeon).", "Together these used 2.0 vCPU-hours."]}}